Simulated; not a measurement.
{"formula": "Ca5Bi3O", "space_group": "I4/mcm", "property": "Bader charges", "method": {"name": "r²SCAN+rVV10, with Bader's analysis of the density", "program": "our DFT code", "known_error": "In our tests on over 100 crystals, our DFT code's and VASP's mean charges of an element differed by 0.01 e in the median, and by about 0.3 e at most, in perchlorates, where our DFT code's match a calculation with all the electrons."}, "notes": ["Sites are numbered by element in the order of the structure's list, and are given only where an element's atoms differ by 0.05 e or more.", "A Bader charge is not an oxidation state: in a salt it's usually smaller, and in an alloy it also counts how the atoms share the space.", "Our own script averages the atoms' charges, and gives any maximum of the density on a bond between two like atoms of a non-metal or metalloid to those atoms.", "Electrons between the atoms, as in an electride, count as an atom's unless the density has a maximum there.", "The values leave out spin–orbit coupling."], "structure": {"cell": {"a": 8.345, "c": 14.527}, "sites": [["Ca", "4c", 0, 0, 0], ["Ca", "16l", 0.1451, 0.6451, 0.154], ["Bi", "4a", 0, 0, 0.25], ["Bi", "8h", 0.3509, 0.8509, 0], ["O", "4b", 0, 0.5, 0.25]], "relaxed_in": "r²SCAN+rVV10", "starting_structure": "a calculated one from the Alexandria database"}, "values": {"mean_charges_e": {"Ca": 1.4, "Bi": -1.83, "O": -1.52}, "charges_of_unlike_sites_e": {"Ca1": 1.35, "Ca2": 1.42, "Bi1": -2.07, "Bi2": -1.72}, "mean_basin_volumes_Å3": {"Ca": 15.3, "Bi": 52.7, "O": 18.1}}, "ground_state": {"method": "r²SCAN+rVV10", "program": "our DFT code", "energy_above_hull_meV_per_atom": 19, "magnetic_order": "none"}, "run_times": {"this_property": ["Our DFT code, r²SCAN+rVV10 single point with Bader charges (18 atoms, 200 k-points): 18 s on 16 vCPUs (AMD EPYC)."]}}